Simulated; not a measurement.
{"formula": "NaLiPaS3", "space_group": "P2_1/m", "property": "band gap", "method": {"name": "HSE06, without phonons or spin–orbit coupling", "program": "dft", "known_error": "We have no test on such magnets, and in our tests on four magnetic dioxides of actinides HSE06 missed the measured gap by 0.3 eV on average."}, "notes": ["Whether the gap is direct is judged in the zone of the magnetic cell, which is twice as large as the crystal's primitive cell and folds its bands.", "Spin–orbit coupling, which is left out, splits a partly filled f shell, and may change this gap markedly.", "The remaining notes are on the crystal's structure and ground state.", "Few compounds of Pa have been made, so a missing competing phase is likelier than usual.", "A partly filled 5f shell has several states in r²SCAN, and a calculation can end in one that is up to 0.1 eV per atom above the lowest, with another gap and another ranking of the magnetic orders.", "r²SCAN puts the filled 5f levels of protactinium too high and the empty ones too low, so the real gap may be much wider than r²SCAN's.", "r²SCAN can choose the wrong magnetic order, or give one to a crystal that really has none."], "caution": "The crystal's structure or ground state is in some doubt; see the notes after the results.", "values": {"band_gap_eV": 2.08, "gap_type": "indirect, but nearly direct", "least_direct_gap_eV": 2.09, "band_gap_with_spin_orbit_eV": null}, "structure": {"cell": {"a": 6.94, "b": 4.089, "c": 9.585, "beta": 93.3}, "sites": [["Na", "2e", 0.0937, 0.25, 0.1812], ["Li", "2e", 0.8066, 0.25, 0.4704], ["Pa", "2e", 0.3998, 0.25, 0.8136], ["S", "2e", 0.0739, 0.25, 0.6616], ["S", "2e", 0.457, 0.25, 0.3312], ["S", "2e", 0.7269, 0.25, 0.008]], "relaxed_in": "r²SCAN", "starting_structure": "a calculated one from the Alexandria database"}, "ground_state": {"method": "r²SCAN", "program": "dft", "energy_above_hull_meV_per_atom": 30, "band_gap_eV": 0.63, "band_gap_with_spin_orbit_eV": 0.5, "magnetic_order": "antiferromagnetic"}, "notes_on_the_results": {"notes": ["HSE06 with spin–orbit coupling isn't set up here for magnets. The change that the coupling makes in r²SCAN would leave a gap of 1.95 eV, but what it does to this partly filled shell there needn't hold in HSE06.", "The remaining notes are on the crystal's structure and ground state.", "The crystal's relaxation moved far from the starting structure.", "The ground state's moments on protactinium are the spins alone, without the orbital moments that spin–orbit coupling brings. The real moments on protactinium, and their order, may be quite different, or they may vanish."]}, "run_times": {"this_property": ["HSE06 single point with band energies, 2 runs (24 atoms, 12 k-points, bands at 6 k-points, spin-polarised): 14 to 15 min each on 16 vCPUs (Intel Xeon).", "PBEsol+U single point, 2 runs (24 atoms, 6 k-points, spin-polarised): 25 s to 4.5 min each on 4 vCPUs (Intel Xeon).", "PBEsol+U search for the lowest filling of the orbitals (24 atoms, 6 k-points, spin-polarised, light settings): 4.3 min on 4 vCPUs (Intel Xeon).", "Together these used 8.3 vCPU-hours."]}}